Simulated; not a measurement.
{"formula": "V4MoRu3", "space_group": "Pmmm", "property": "Bader charges", "method": {"name": "r²SCAN, with Bader's analysis of the density", "program": "our DFT code", "known_error": "In our tests on over 100 crystals, our DFT code's and VASP's mean charges of an element differed by 0.01 e in the median, and by about 0.3 e at most, in perchlorates, where our DFT code's match a calculation with all the electrons."}, "notes": ["Sites are numbered by element in the order of the structure's list, and are given only where an element's atoms differ by 0.05 e or more.", "A Bader charge is not an oxidation state: in a salt it's usually smaller, and in an alloy it also counts how the atoms share the space.", "Our own script averages the atoms' charges, and gives any maximum of the density on a bond between two like atoms of a non-metal or metalloid to those atoms.", "Electrons between the atoms, as in an electride, count as an atom's unless the density has a maximum there."], "caution": "The crystal's structure or ground state is in some doubt; see the notes after the results.", "values": {"mean_charges_e": {"V": 1.01, "Mo": -0.48, "Ru": -1.18}, "charges_of_unlike_sites_e": {"V1": 0.9, "V2": 1.13, "V3": 1.0, "Ru1": -1.08, "Ru2": -1.23}, "mean_basin_volumes_Å3": {"V": 9.6, "Mo": 16.5, "Ru": 17.9}}, "structure": {"cell": {"a": 3.007, "b": 4.25, "c": 8.503}, "sites": [["V", "1a", 0, 0, 0], ["V", "1c", 0, 0, 0.5], ["V", "2r", 0, 0.5, 0.2467], ["Mo", "1f", 0.5, 0.5, 0], ["Ru", "1h", 0.5, 0.5, 0.5], ["Ru", "2s", 0.5, 0, 0.2557]], "relaxed_in": "r²SCAN", "starting_structure": "a calculated one from the Alexandria database"}, "ground_state": {"method": "r²SCAN", "program": "our DFT code", "energy_above_hull_meV_per_atom": 8, "magnetic_order": "ferromagnetic"}, "notes_on_the_results": {"notes": ["The remaining notes are on the crystal's structure and ground state.", "DFT often gives a metal weak moments that the real one lacks, so this one's may not be real."]}, "run_times": {"this_property": ["Our DFT code, r²SCAN single point with Bader charges (8 atoms, 800 k-points, spin-polarised): 38 s on 16 vCPUs (AMD EPYC)."]}}